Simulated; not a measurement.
{"formula": "MgAg", "space_group": "Pm-3m", "property": "relaxed structure and ground state", "method": {"name": "optB86b-vdW", "program": "VASP 6.6.1", "in_general": "The crystal is relaxed with density functional theory in VASP, a plane-wave PAW code, using optB86b-vdW, a nonlocal van der Waals functional, with spin. DFT starts from a learned potential's guess (PET-MAD or PET-OMat) where that lies near the starting structure, and from the starting structure too where the guess goes far. A few collinear magnetic orders are tried wherever a moment survives, and the relaxation keeps the starting symmetry unless such an order lowers it. All this is at 0 K, for perfectly ordered crystals, without zero-point energy, spin–orbit coupling or a Hubbard U. VASP gives the energies, forces and stresses, and our own optimiser moves the atoms and the cell, with the stress corrected for the finite cutoff."}, "structure": {"cell": {"a": 3.303}, "sites": [["Mg", "1a", 0, 0, 0], ["Ag", "1b", 0.5, 0.5, 0.5]], "relaxed_in": "optB86b-vdW", "starting_structure": "a measured one from the Crystallography Open Database", "before_relaxation": {"space_group": "Pm-3m", "cell": {"a": 3.311}, "sites": [["Mg", "1a", 0, 0, 0], ["Ag", "1b", 0.5, 0.5, 0.5]]}}, "values": {"volume_Å3_per_atom": 18.01, "density_g_per_cm3": 6.09, "formation_energy_eV_per_atom": -0.244, "band_gap_eV": 0.0, "magnetic_order": "none"}, "measured": ["Measured at an unlisted temperature: a = 3.311 Å (Matsuo et al., Scripta Metallurgica, 1978; COD 1509456). The relaxed volume is 0.7% smaller."], "notes_on_the_results": {"notes": ["Relaxed MgAg: space group Pm-3m, 2 atoms in the primitive cell, 18.01 Å³ per atom, 6.09 g/cm³", "Neighbours: Mg has 8 Ag at 2.86 Å and 6 Mg at 3.30 Å. Ag has 8 Mg at 2.86 Å and 6 Ag at 3.30 Å.", "Formation energy: −0.244 eV per atom, from hcp Mg (space group P6_3/mmc) and fcc Ag (space group Fm-3m).", "Magnetism: no moments. No lower state came from starting with parallel spins.", "Band gap (optB86b-vdW): none, so it is a metal. The density of states at the Fermi level, averaged over about 0.1 eV, is 0.28 per eV per atom."]}, "run_times": {"this_calculation": ["The learned potential PET-MAD, first guess at the structure, which DFT may not use (2 atoms): 14 s on 4 vCPUs (Intel Xeon).", "VASP, optB86b-vdW single point, 3 runs (2 atoms, light settings): from 11 s (128 k-points, spin-polarised) to 20 s (1,024 k-points) on 16 vCPUs, summing to 46 s.", "The learned potential PET-OMat, finite-difference Hessian to precondition DFT's relaxation, 2 runs (2 atoms): 8 to 10 s each on 4 vCPUs (Intel Xeon).", "VASP, optB86b-vdW relaxation, 2 runs (2 atoms, 3 steps): 59 s (1,372 k-points) and 60 s (3,456 k-points) on 16 vCPUs.", "VASP, optB86b-vdW single point with band energies (2 atoms, 1,372 k-points, bands at 118 k-points): 21 s on 16 vCPUs (Intel Xeon).", "Together these used 52 vCPU-minutes."]}}